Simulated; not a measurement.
{"formula": "MgHf4N5", "space_group": "I4/m", "property": "optical response and colour of a metal", "method": {"name": "r²SCAN", "program": "dft", "known_error": "In our tests on 21 metals, its reflectance near 633 nm missed the measured one by 4 percentage points in the median, but by 19 to 28 in copper, TiN and AuAl₂, and in an earlier test by 38 in VN."}, "notes": ["The spectrum is that of independent particles, without local fields or spin–orbit coupling. The free electrons' damping isn't calculated, but taken as 0.1 eV. The transitions between bands are smeared by 0.1 eV, and their lifetimes, which would smooth peaks and dips, are left out.", "A reflectance is a flat surface's at normal incidence, and the colour is that of its mirror reflection in daylight. They and ε are means over polarisations. The film is free-standing and has that mean ε, and the sunlight is AM1.5G. The sphere is far smaller than the wavelength, and a value for a range is a mean over photon energy.", "The lowest plasmon is taken as the first energy at which ε₁ rises through zero with an ε₂ under 2, or under 5 if that zero is sharp. The strongest peak of energy loss can lie far higher."], "values": {"unscreened_plasma_energy_of_free_electrons_eV": 6.25, "least_unscreened_plasma_energy_over_polarisations_eV": 5.31, "polarisation_of_plasmon_and_onset": "along c", "lowest_plasmon_eV": 3.04, "interband_onset_eV": null, "width_of_clear_window_above_plasmon_eV": 0.8, "reflectance_percent": {"450 nm": 49, "550 nm": 75, "633 nm": 80, "650 nm": 81}, "permittivity_at_633_nm": {"ε1": -11, "ε2": 5.7}, "interband_ε2": {"0.5 eV": 2.2, "0.75 eV": 3.3, "1 eV": 9.4, "1.25 eV": 17, "1.5 eV": 23, "2 eV": 4.7, "3 eV": 1.2, "5 eV": 3.6}, "plasmonic_quality_−ε1/ε2_at_633_nm": 1.9, "colour_CIELAB": {"L*": 89, "a*": -5, "b*": 23, "C*": 24}, "sunlight_absorbed_by_an_opaque_piece_percent": 30, "daylight_through_a_10_nm_film_percent": 61, "width_of_hyperbolic_range_eV": 0.0, "absorption_of_a_small_sphere_in_water_um2_per_um3": {"400 to 700 nm": 53, "700 to 1350 nm": 3.8}, "mean_interband_ε2_from_800_to_2500_nm": 11}, "structure": {"cell": {"a": 7.115, "c": 4.48}, "sites": [["Mg", "2a", 0, 0, 0], ["Hf", "8h", 0.2015, 0.3958, 0], ["N", "2b", 0, 0, 0.5], ["N", "8h", 0.0962, 0.7022, 0]], "relaxed_in": "r²SCAN", "starting_structure": "a calculated one from the Open Quantum Materials Database"}, "ground_state": {"method": "r²SCAN", "program": "dft", "energy_above_hull_meV_per_atom": 17, "magnetic_order": "none"}, "notes_on_the_results": {"notes": ["The free electrons' plasma energy is 6.25 eV (5.3 across c and 7.8 along c). The plasmon is given for light polarised along c, where the crystal conducts best. With the transitions between bands, the lowest plasmon lies at 3.04 eV, where that polarisation's ε₁ rises through zero and ε₂, with the free electrons' part, is 0.64. By axis, the lowest plasmons are: 2.95 eV (a zero at 1.07 eV is too damped) across c and 3.04 eV along c.", "Up to 8 eV, the mean ε₂ of the transitions between bands has a local peak of 26 at 1.4 eV. For light polarised along c, the ε₂ of the transitions between bands is already over 1 at 0.3 eV, the lowest energy that is looked at, so no onset is given. But it falls under 1 higher up. Counting only energies below 5 eV, it stays there longest from 0.76 eV, and that stretch ends at 3.84 eV. It stays under 1 from the plasmon up to 3.84 eV, which is a clear window of 0.80 eV.", "At 633 nm, by axis, ε is −11 + 7.8i across c and −10 + 1.5i along c. Depending on the polarisation, it reflects 74% across c and 92% along c, a contrast of 18 points.", "Between 0.5 and 5 eV, a small sphere of it in water absorbs with its most prominent peak at 2.52 eV, where its cross-section for each volume is 165 μm² per μm³ and ε is −3.4 + 0.85i. The sphere's plasmon needs ε₁ near −3.5 and a small ε₂.", "From 1.08 eV to 1.38 eV, ε₁ is negative for one polarisation and positive for another, and that is the widest of several such stretches. But to count as hyperbolic it has to be larger in size than ε₂ in both, and no such range is 0.05 eV wide. Within that stretch it comes nearest at 1.24 eV, where ε is 8.0 + 25i across c and −34 + 4.0i along c."]}, "run_times": {"this_property": ["r²SCAN single point with independent-particle optics (10 atoms, 500 k-points, 58 empty bands): 38 min on 4 vCPUs (AMD EPYC)."]}}